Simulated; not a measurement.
{"formula": "K2EuF6", "space_group": "Immm", "property": "magnetic ground state among collinear orders", "method": {"name": "r²SCAN", "program": "dft", "known_error": "On compounds whose moments are Eu's in our tests, it told rightly whether a magnet has a net moment or is an antiferromagnet in 40 of 65, gave a net moment to 25 of the 51 antiferromagnets, and gave moments to all 6 that have no magnetic order. Its competing phases and elements may have used any of our builds. Put on one zero, their energies agreed within 0.13 meV per atom in nine of ten, but about one magnetic run in fifty ended in another state."}, "notes": ["The moments are spins alone, and a site's is that within a sphere whose radius is about 0.4 of its atom's shortest bond.", "A label such as F1 counts that element's sites, in the structure's order.", "r²SCAN puts Eu's filled 4f levels too high, which narrows the gap of a compound of divalent Eu or closes it, and its volume can be 5% too small. It also binds trivalent Eu too weakly, by about 0.6 eV for each Eu atom beyond its usual error, in our test against measurement.", "Beside the open 4f shell of trivalent Ce, Eu or Yb, the gap in r²SCAN usually opens at the 4f levels, and was 4 to 8 times too narrow in our tests on five oxides."], "caution": "Some of these results are doubtful; see the notes after them.", "structure": {"cell": {"a": 4.033, "b": 6.112, "c": 12.105}, "sites": [["K", "4i", 0, 0, 0.3354], ["Eu", "2a", 0, 0, 0], ["F", "4h", 0, 0.2986, 0.5], ["F", "8l", 0, 0.2203, 0.1411]], "relaxed_in": "r²SCAN", "starting_structure": "a guess, made by putting other elements into another crystal's structure, and relaxing or resizing it with learned potentials"}, "values": {"magnetic_order": "ferromagnetic", "kind_of_order_is_decided_in_this_method": false, "net_moment_μB_per_formula_unit": 5.0, "magnetisation_T": 0.39, "site_moments_μB": {"Eu": 5.51, "F1": -0.07, "F2": -0.14}, "list_of_orders": [{"order": "parallel spins", "energy_meV_per_magnetic_atom": 0}, {"order": "spins opposed in none of the Eu–Eu pairs at 4.03 Å, all at 6.11 Å and half at 7.07 Å", "energy_meV_per_magnetic_atom": 0.7}, {"order": "spins opposed in none of the Eu–Eu pairs at 4.03 Å, none at 6.11 Å and all at 7.07 Å", "energy_meV_per_magnetic_atom": 1.3}, {"order": "spins opposed in all of the Eu–Eu pairs at 4.03 Å, all at 6.11 Å and half at 7.07 Å", "energy_meV_per_magnetic_atom": 4.2}]}, "ground_state": {"method": "r²SCAN", "program": "dft", "energy_above_hull_meV_per_atom": 0}, "notes_on_the_results": {"notes": ["By their coarse meshes of k-points, the list's energies can be several meV off.", "Learned potentials relaxed some other structures of this formula and put them higher, and DFT didn't calculate them, so one may still be lower.", "Its Eu has a moment of about 6 μB, which marks it as trivalent, or nearly so. The real trivalent ion has no moment in its ground state, since its orbital moment, which is left out here, cancels its spin. r²SCAN also puts its one empty majority-spin 4f level at or just above the Fermi level, which closes any real gap or makes it far too narrow.", "The magnetic order is undecided, since the lowest states are too close to rank with confidence. One of them has opposed spins and no net moment, and the values are for another.", "This is the lowest state found from six collinear starts. The list's distances and energies, per Eu, are from rougher runs with fewer k-points, on the structure relaxed from parallel spins. With the full k-points, and relaxed only where that promised a gain, the best other state lies 0.7 meV per Eu higher. The list leaves out further states, from +4.2 up."]}}